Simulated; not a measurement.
{"formula": "ScPtZn3", "space_group": "Pm-3m", "property": "orbital make-up of the electronic states", "method": {"name": "r²SCAN, with Löwdin's projections of the states", "program": "our DFT code", "known_error": "In our tests on 61 crystals, our DFT code and VASP agreed within 0.05 eV on a centre and 1 point on a share nine times in ten, but another choice of orbitals often changes a share by 10 to 60% of itself, and typically moves a centre by 0.1 eV, or by 0.3 for an early metal's d and 0.7 for a metal's p."}, "notes": ["Our DFT code projects the states on free atoms' orbitals, made orthogonal by Löwdin's method, and our own script averages over energy, so counts and shares are approximate.", "A shell's centre is the mean energy of the middle 80% of its filled states, over all its element's atoms, and its marks are the means around their 10% and 90% points. Its count includes its share of the bonds, so a formally empty shell has one too.", "In our tests against measurement (in arXiv:1505.05245 and arXiv:2007.11150), r²SCAN put the d states of Zn and Cd 1.6 to 3.2 eV too high.", "Energies are from the Fermi level, and states are counted down to −12 eV, or −17 for Sc 3d and Zn 3d. A shell may have gaps between its marks, so its centre is a mean and needn't be a level. Weight in a distant band can pull a mark far out, and the centre too.", "Densities of states are of both spins, and are converged to about 5%, except beside narrow peaks and in dips. Those at the Fermi level are averaged over about 0.1 eV, so beside a steep edge they take in its tail.", "The rest of the states lies in shells that aren't named, such as most elements' outer s, or in no orbital, as between the atoms. Most metals' empty p shells aren't projected on, so their neighbours' counts and shares take in part of that weight.", "The d shell of Sc is wide enough to take in part of the neighbours' states, so its weight in the filled states and at the Fermi level can be too high.", "These states are calculated without spin–orbit coupling, which would split Pt 5d."], "values": {"filled_shells": {"Sc 3d": {"electrons_per_atom": 2.2, "centre_eV": -1.82, "lower_mark_eV": -5.8, "upper_mark_eV": -0.1}, "Pt 5d": {"electrons_per_atom": 9.3, "centre_eV": -3.56, "lower_mark_eV": -5.8, "upper_mark_eV": -2.1}, "Zn 3d": {"electrons_per_atom": 10.0, "centre_eV": -7.22, "lower_mark_eV": -7.7, "upper_mark_eV": -6.6}}, "states_at_the_fermi_level_per_eV_per_atom": 0.49, "mean_states_per_eV_per_atom_in_ranges_from_the_fermi_level": {"−1.5 to 0 eV": 0.48, "−0.3 to 0 eV": 0.61, "0 to 0.3 eV": 0.32, "0 to 1.5 eV": 0.35}, "shares_at_the_fermi_level_percent": {"Sc 3d": 56, "Pt 5d": 8, "Zn 3d": 2, "the rest": 35}, "states_at_the_fermi_level_per_eV_per_atom_of_its_element": {"Sc 3d": 1.38, "Pt 5d": 0.2, "Zn 3d": 0.013}}, "structure": {"cell": {"a": 6.217}, "sites": [["Sc", "3c", 0, 0.5, 0.5], ["Pt", "3d", 0.5, 0, 0], ["Zn", "1b", 0.5, 0.5, 0.5], ["Zn", "8g", 0.2188, 0.2188, 0.2188]], "relaxed_in": "r²SCAN", "starting_structure": "a calculated one from the Alexandria database"}, "ground_state": {"method": "r²SCAN", "program": "our DFT code", "energy_above_hull_meV_per_atom": 17, "magnetic_order": "none"}, "notes_on_the_results": {"notes": ["Within 1.5 eV of the Fermi level the density of states, per eV and atom and averaged over about 0.1 eV, is highest (0.65) at −0.35 eV. It stays above half of that from −1.03 to +0.13 eV. Within 1.5 eV of the Fermi level it is lowest (0.24) at +0.80 eV."]}, "run_times": {"this_property": ["Our DFT code, r²SCAN single point with density of states (15 atoms, 6×6×6 k-mesh, 11×11×11 k-mesh for the density of states): 15 s on 16 vCPUs (AMD EPYC)."]}}